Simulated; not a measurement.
{"formula": "Rb2MnU2Se6", "space_group": "C2/m", "property": "Bader charges", "method": {"name": "r²SCAN+rVV10, with Bader's analysis of the density", "program": "our DFT code", "known_error": "In our tests on over 100 crystals, our DFT code's and VASP's mean charges of an element differed by 0.01 e in the median, and by about 0.3 e at most, in perchlorates, where our DFT code's match a calculation with all the electrons."}, "notes": ["A Bader charge is not an oxidation state: in a salt it's usually smaller, and in an alloy it also counts how the atoms share the space.", "Our own script averages the atoms' charges, and gives any maximum of the density on a bond between two like atoms of a non-metal or metalloid to those atoms.", "Electrons between the atoms, as in an electride, count as an atom's unless the density has a maximum there.", "The values leave out spin–orbit coupling.", "The remaining notes are on the crystal's structure and ground state.", "A partly filled 5f shell has several states in r²SCAN, and a calculation can end in one that is up to 0.1 eV per atom above the lowest, with another gap and another ranking of the magnetic orders.", "The ground state's moments on uranium are the spins alone, without the orbital moments that spin–orbit coupling brings. The real moments on uranium, and their order, may be quite different, or they may vanish.", "r²SCAN puts the filled 5f levels of uranium too high and the empty ones too low, which can close a gap, and then makes its magnetic order unreliable.", "Without a U, r²SCAN+rVV10 can turn an insulating sulfide or selenide with moments into a metal, as r²SCAN did GaV₄S₈ in our tests, though most such metals had no gap in HSE06 either.", "r²SCAN+rVV10 can give a metal moments that are too large, or that the real one lacks, and can choose the wrong order."], "caution": "The crystal's structure or ground state is in some doubt; see the notes after the results.", "structure": {"cell": {"a": 7.082, "b": 12.234, "c": 8.401, "beta": 106.27}, "sites": [["Rb", "4g", 0, 0.1657, 0], ["Mn", "2c", 0, 0, 0.5], ["U", "4h", 0, 0.3335, 0.5], ["Se", "4i", 0.2628, 0, 0.3108], ["Se", "8j", 0.2285, 0.1642, 0.692]], "relaxed_in": "r²SCAN+rVV10", "starting_structure": "a calculated one from the Alexandria database"}, "values": {"mean_charges_e": {"Rb": 0.81, "Mn": 1.21, "U": 1.96, "Se": -1.12}, "mean_basin_volumes_Å3": {"Rb": 29.2, "Mn": 13.3, "U": 20.7, "Se": 36.9}}, "ground_state": {"method": "r²SCAN+rVV10", "program": "our DFT code", "energy_above_hull_meV_per_atom": 31, "magnetic_order": "ferromagnetic", "kind_of_order_is_decided_in_this_method": false}, "notes_on_the_results": {"notes": ["The basins leave out 4% of the cell, where the density is under 0.001 electrons per bohr³.", "The remaining notes are on the crystal's structure and ground state.", "The magnetic order is undecided, since the lowest states are too close to rank with confidence."]}, "run_times": {"this_property": ["Our DFT code, r²SCAN+rVV10 single point with Bader charges (11 atoms, 288 k-points, spin-polarised): 2.7 min on 16 vCPUs (Intel Xeon)."]}}